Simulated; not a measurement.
{"formula": "HgTe", "space_group": "P3_221", "property": "effective masses", "method": {"name": "r²SCAN+rVV10 without spin–orbit coupling or phonons, as the bare bands' conductivity masses, averaged over each edge's carriers at 300 K", "program": "The DFT code and BoltzTraP2 26.3.1", "known_error": "In our tests against HSE06 with spin–orbit coupling, r²SCAN's mean masses were 8% off for the electrons of 12 semiconductors and 13% off for the holes of nine, which were mostly too light."}, "notes": ["A carrier's mass is the harmonic mean over directions.", "The distance to the next band is the least at one k-point, among the states within 0.1 eV of the edge.", "Spin–orbit coupling on its heavy atoms can change the masses markedly.", "The remaining notes are on the crystal's structure and ground state.", "Without spin–orbit coupling, a narrow gap in r²SCAN+rVV10 of a compound of Sb, Te, Hg or Tl can be too wide as well as too narrow."], "values": {"electron_mass_mₑ": 0.32, "electron_masses_by_direction_mₑ": {"in the ab plane": 0.42, "along c": 0.22}, "electron_density_of_states_mass_mₑ": 0.39, "effective_density_of_conduction_states_at_300_K_per_cm3": 6.2e+18, "conduction_bottom_at": "Γ", "distance_to_the_next_conduction_band_eV": 0.88, "hole_mass_mₑ": 0.73, "hole_masses_by_direction_mₑ": {"in the ab plane": 0.59, "along c": 1.4}, "hole_density_of_states_mass_mₑ": 0.76, "effective_density_of_valence_states_at_300_K_per_cm3": 1.7e+19, "valence_top_at": "A", "distance_to_the_next_valence_band_eV": 0.15}, "measured": ["Measured on HgTe (phase not stated): electron mass 0.031 m_e (4.4 K, Γ8 band, interband magnetoabsorption).", "Measured on HgTe (zincblende): electron mass 0.03 m_e (density-of-states).", "Measured on HgTe (F-43m): electron mass 0.029 m_e.", "Measured on HgTe (phase not stated): electron mass 0.03 m_e (bulk, approximate value).", "Measured on HgTe (F-43m): electron mass 0.029 m_e (5.1e+17 carriers per cm³, 300 K, at Fermi level, degenerate n-type, transverse magnetic field thermopower).", "Measured on HgTe (cubic, F-43m): electron mass 0.03 m_e.", "Measured on HgTe (zincblende, F-43m): electron mass 0.028 m_e.", "Measured on HgTe (F-43m): hole mass 0.5 m_e (density-of-states).", "Measured on HgTe (F-43m): hole mass 0.5 m_e.", "Measured on HgTe (F-43m): hole mass 0.4 m_e (weighted average).", "Measured on HgTe (zinc blende, F-43m): hole mass 0.42 m_e (single value)."], "structure": {"cell": {"a": 4.558, "c": 10.285}, "sites": [["Hg", "3a", 0.3372, 0, "2/3"], ["Te", "3b", 0.4695, 0, "1/6"]], "relaxed_in": "r²SCAN+rVV10", "starting_structure": "a calculated one from the Materials Project"}, "ground_state": {"method": "r²SCAN+rVV10", "program": "dft", "energy_above_hull_meV_per_atom": 9, "magnetic_order": "none"}, "notes_on_the_results": {"notes": ["The remaining notes are on the crystal's structure and ground state.", "The crystal lies 9 meV per atom above another structure of this formula, a measured one (COD 1537778) in space group F-43m."]}, "run_times": {"this_property": ["r²SCAN+rVV10 single point with band energies (6 atoms, 144 k-points, bands at 43 k-points): 23 s on 4 vCPUs (Intel Xeon).", "r²SCAN+rVV10 single point with band energies, 5 runs (6 atoms, 144 k-points): from 12 s (bands at 225 k-points) to 38 s (bands at 320 k-points) on 16 vCPUs, summing to 2.4 min.", "BoltzTraP2, band interpolation and Boltzmann transport (6 atoms, 4 bands, 697 irreducible k-points): 39 s on 4 vCPUs (Intel Xeon).", "Together these used 43 vCPU-minutes."]}}